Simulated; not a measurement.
{"material": "amorphous Si₆₅N₁₈O₉C₈ at 2.671 g/cm³", "nominal_atomic_percent": {"C": 8.0, "N": 18.0, "O": 9.0, "Si": 65.0}, "how_its_cells_were_made": "Learned potentials (NEPs) cooled 6 melts of about 100 atoms (starting temperature 3500 to 4500 K) at 8.1 to 39 K/ps, at the stated density. Of several coolings of each, the amorphous one of lowest energy was annealed by the learned potential PET-MAD. The amorphous ones were 3 from NEP89 and 3 from the NEP fitted to PBEsol. VASP, in r²SCAN+rVV10 without spin, then relaxed each glass's atoms at 0 K. Springs hindered gas molecules from forming while it was hot, and O from bonding to C or H. The density is an input. So fast a quench leaves far more dangling bonds than a real film has, and the composition may really crystallise or unmix.", "cell": "Number 4 of 6. One cell's values scatter about the glass's.", "atoms_in_the_cell": {"C": 8, "N": 18, "O": 9, "Si": 65}, "structure": {"method": "A learned potential's quench, last relaxed in r²SCAN+rVV10 by our DFT code.", "cubic_cell_side_angstrom": 11.295, "positions_angstrom": {"C": [[9.54, 6.01, 3.77], [9.87, 0.41, 7.44], [0.58, 2.59, 7.21], [6.71, 4.67, 8.29], [2.69, 6.76, 5.3], [0.08, 1.58, 10.11], [5.15, 8.68, 5.63], [7.28, 6.54, 5.88]], "N": [[4.44, 9.93, 1.0], [0.57, 4.87, 2.46], [5.03, 2.16, 8.35], [5.28, 6.51, 3.5], [2.84, 6.33, 2.28], [7.31, 10.74, 6.21], [7.33, 0.64, 8.78], [10.15, 1.99, 4.9], [9.21, 4.31, 6.27], [7.44, 5.98, 1.51], [2.14, 0.09, 8.27], [2.57, 0.38, 11.05], [6.83, 2.78, 10.45], [4.92, 10.73, 7.73], [0.39, 4.7, 5.21], [0.89, 0.04, 5.71], [9.17, 2.92, 8.72], [3.66, 8.7, 3.3]], "O": [[9.68, 10.65, 4.84], [3.53, 9.64, 9.75], [7.65, 2.21, 6.72], [4.35, 4.04, 10.09], [7.55, 4.61, 3.9], [5.22, 0.3, 10.33], [3.19, 1.4, 6.25], [3.02, 8.73, 7.42], [4.69, 6.49, 7.32]], "Si": [[8.19, 3.61, 7.48], [10.73, 3.41, 5.83], [6.99, 2.51, 0.88], [2.08, 4.93, 5.67], [8.02, 0.67, 7.21], [3.03, 9.34, 1.84], [8.13, 1.9, 9.73], [9.66, 7.86, 3.4], [10.38, 6.32, 11.04], [2.01, 7.39, 1.18], [11.05, 4.44, 0.99], [10.9, 7.88, 7.02], [2.05, 3.84, 7.73], [6.3, 7.52, 4.53], [2.17, 1.33, 1.2], [7.45, 0.47, 2.27], [6.78, 6.26, 9.47], [8.3, 9.76, 5.07], [8.46, 5.37, 5.1], [4.15, 9.86, 4.51], [8.55, 7.85, 6.6], [8.46, 5.08, 2.57], [5.42, 0.43, 3.61], [9.8, 1.3, 11.18], [3.98, 2.64, 7.04], [2.56, 6.56, 10.38], [5.8, 8.81, 0.9], [5.46, 3.46, 2.23], [2.32, 4.66, 2.12], [10.95, 9.84, 1.09], [5.96, 5.54, 6.79], [0.06, 9.55, 10.08], [8.11, 6.69, 0.01], [1.7, 1.04, 6.85], [1.68, 10.15, 4.67], [3.86, 1.87, 2.67], [5.66, 3.44, 9.33], [1.34, 0.18, 9.84], [5.13, 3.82, 5.42], [3.62, 7.0, 3.63], [3.36, 10.12, 8.2], [11.04, 7.65, 1.54], [3.25, 3.68, 4.07], [0.03, 5.72, 3.87], [8.86, 10.65, 0.78], [7.5, 8.83, 3.02], [1.17, 2.95, 11.19], [8.82, 1.94, 3.68], [10.52, 0.46, 5.67], [0.49, 7.36, 9.32], [10.61, 1.95, 8.44], [7.31, 8.43, 8.56], [0.98, 7.75, 4.97], [6.55, 2.48, 4.18], [7.68, 9.05, 10.83], [3.84, 7.63, 6.48], [2.69, 4.27, 9.98], [1.31, 10.83, 2.41], [5.61, 0.63, 8.79], [4.96, 6.79, 11.05], [6.07, 9.7, 6.94], [5.68, 5.8, 1.89], [9.24, 2.97, 1.6], [10.18, 9.96, 8.13], [3.97, 10.74, 10.89]]}}, "density": {"method": "It's an input.", "g_per_cm3": 2.67}, "pressure": {"method": "The static pressure at that density, in r²SCAN+rVV10 by our DFT code.", "known_error": "It was within 1.5 GPa of VASP's in 19 films. It depends on the quench, and isn't a prediction of a deposited film's stress.", "gpa": -0.4}, "thermal_conductivity": {"method": "Calculated by the harmonic theory of Allen and Feldman, in r²SCAN+rVV10 without spin, by our plane-wave PAW DFT code. That relaxed the cell's atoms again at its volume, to 0.003 eV/Å, and found its force constants by perturbation theory, at 500 eV and the k-point (¼, ¼, ¼). They were interpolated to 4×4×4 wavevectors. The long-ranged forces of the Born charges are left out in this cell, where the filled and empty levels at that k-point, which may be a defect's, lie within 0.5 eV, and the levels there are smeared by 0.05 eV. A mode's diffusivity sums its couplings to the others by the heat flux, and we gave that sum's delta function a Gaussian's standard deviation of 1.3 meV, which is four spacings of the lower half of the modes. The modes have Bose–Einstein statistics, and the structure is frozen at every temperature. Anharmonicity, the long free paths of sound waves, any electrons' heat and a film's interfaces are left out.", "known_error": "It failed its check, and can read far too low. For 17 films of silicon nitride, silicon and carbon at room temperature, it gave a median 0.7 of the measured value, and 0.4 to 1.0 for eight in ten. It told them apart no better than one constant does. Hydrogenated silicon came out at a third of the measured value, and a bulk diamond-like carbon at under a tenth. Three carbon films read 0.8 to 1.5 at room temperature, and 0.4 to 0.9 at 100 K.", "cautions": ["Some of these results are doubtful; see the notes after them."], "at_300_k_w_per_m_k": 0.845, "along_x_y_and_z_at_300_k_w_per_m_k": [0.938, 0.79, 0.809], "by_temperature_w_per_m_k": {"100 K": 0.425, "150 K": 0.607, "200 K": 0.723, "250 K": 0.797, "300 K": 0.845, "400 K": 0.902, "500 K": 0.933, "600 K": 0.951}, "notes_on_the_results": {"cautions": ["In this cell, halving or doubling the Gaussian changes the value at 100 K by 16%."]}}, "run_times": ["r²SCAN+rVV10 relaxation, perturbation theory and Allen–Feldman sums in our DFT code (100 atoms): 561 s on 16 vCPUs (AMD EPYC)."]}